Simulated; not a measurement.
{"formula": "RbZnP3O9", "space_group": "R32", "property": "Raman spectrum", "method": {"name": "harmonic modes at Γ, from force constants, Born charges and Raman tensors by perturbation theory in r²SCAN, with Placzek's formula for a powder's areas at 532 nm and 300 K, off resonance", "program": "The DFT code, with our own scripts for the modes, their symmetries and their areas", "known_error": "In our tests on 40 insulators, half of 110 measured Raman lines were met within 1.4%, and nine in ten within 7%; none of those crystals had an imaginary mode at Γ."}, "notes": ["Strongest means of largest area. Widths aren't calculated, and a narrow line may stand taller.", "Only a few kinds of bond are examined in naming a mode's motion, so it may also stretch others.", "Stability away from Γ wasn't calculated.", "The remaining notes are on the crystal's structure and ground state.", "The gap in r²SCAN is typically 20 to 30% too narrow, by our tests."], "caution": "Some of these results are doubtful; see the notes after them.", "values": {"lines_allowed_by_symmetry": 18, "strongest_line_cm-1": null, "strongest_line_percent_of_area": null, "strongest_line_efficiency_1e-9_per_cm_per_sr": null, "total_efficiency_1e-9_per_cm_per_sr": null, "lines": [{"frequency_cm-1": 45, "symmetry": "E", "area_percent_of_strongest": null, "kinetic_energy_and_motion": "Rb 69%, O 19%"}, {"frequency_cm-1": 109, "symmetry": "E", "area_percent_of_strongest": null, "kinetic_energy_and_motion": "O 65%, P 16%"}, {"frequency_cm-1": 166, "symmetry": "E", "area_percent_of_strongest": null, "kinetic_energy_and_motion": "Zn 45%, O 44%"}, {"frequency_cm-1": 189, "symmetry": "A1", "area_percent_of_strongest": null, "kinetic_energy_and_motion": "O 78%, P 22%"}, {"frequency_cm-1": 240, "symmetry": "E", "area_percent_of_strongest": null, "kinetic_energy_and_motion": "O 80%, Zn 19%"}, {"frequency_cm-1": 287, "symmetry": "E", "area_percent_of_strongest": null, "kinetic_energy_and_motion": "O 89%"}, {"frequency_cm-1": 330, "symmetry": "A1", "area_percent_of_strongest": null, "kinetic_energy_and_motion": "O 97%"}, {"frequency_cm-1": 358, "symmetry": "E", "area_percent_of_strongest": null, "kinetic_energy_and_motion": "O 96%"}, {"frequency_cm-1": 418, "symmetry": "E", "area_percent_of_strongest": null, "kinetic_energy_and_motion": "O 77%, P 20%"}, {"frequency_cm-1": 504, "symmetry": "A1", "area_percent_of_strongest": null, "kinetic_energy_and_motion": "O 94%"}, {"frequency_cm-1": 510, "symmetry": "E", "area_percent_of_strongest": null, "kinetic_energy_and_motion": "O 62%, P 37%"}, {"frequency_cm-1": 576, "symmetry": "E", "area_percent_of_strongest": null, "kinetic_energy_and_motion": "O 80%, P 20%"}, {"frequency_cm-1": 674, "symmetry": "A1", "area_percent_of_strongest": null, "kinetic_energy_and_motion": "O 57%, P 43%"}, {"frequency_cm-1": 733, "symmetry": "E", "area_percent_of_strongest": null, "kinetic_energy_and_motion": "P 65%, O 35%"}, {"frequency_cm-1": 1028, "symmetry": "E", "area_percent_of_strongest": null, "kinetic_energy_and_motion": "O 78%, P 22%; stretches P–O"}, {"frequency_cm-1": 1092, "symmetry": "E", "area_percent_of_strongest": null, "kinetic_energy_and_motion": "O 85%; stretches P–O"}, {"frequency_cm-1": 1174, "symmetry": "A1", "area_percent_of_strongest": null, "kinetic_energy_and_motion": "O 73%, P 27%; stretches P–O"}, {"frequency_cm-1": 1264, "symmetry": "E", "area_percent_of_strongest": null, "kinetic_energy_and_motion": "O 54%, P 46%; stretches P–O"}], "optical_modes_by_where_symmetry_allows_them": {"Raman": "5A1", "infrared": "8A2", "Raman and infrared": "13E"}, "mean_electronic_permittivity": 2.27}, "structure": {"cell": {"a": 10.273, "c": 7.351}, "sites": [["Rb", "3a", 0, 0, 0], ["Zn", "3b", 0, 0, 0.5], ["P", "9d", 0.4298, 0, 0], ["O", "9e", 0.3422, 0, 0.5], ["O", "18f", 0.0921, 0.9033, 0.3342]], "relaxed_in": "r²SCAN", "starting_structure": "a calculated one from the Materials Cloud three-dimensional crystals database, as copied in the data set Massive Atomic Diversity"}, "ground_state": {"method": "r²SCAN", "program": "dft", "energy_above_hull_meV_per_atom": 8, "magnetic_order": "none"}, "notes_on_the_results": {"notes": ["Its lines under 50 cm⁻¹ aren't counted among the strongest, in the shares or in the efficiencies. They lie close to the laser's own line, and their areas go nearly as the inverse square of an unsure frequency. As calculated, and in percent of the strongest line above 50 cm⁻¹, the area is 6 at 45 cm⁻¹.", "By the unsettled areas, the line of largest area above 50 cm⁻¹, at 1174 cm⁻¹ and of symmetry A1, has an efficiency of 40.7 × 10⁻⁹ per cm and steradian, and 30% of the area of all the transverse lines above 50 cm⁻¹. Together, they have 135 × 10⁻⁹ per cm and steradian.", "The line at 674 cm⁻¹ is 79% as strong as the strongest, so the calculation's error could make them change places.", "No strongest line or area counts as a value, since the structure is unstable as calculated.", "In the vibration at 1174 cm⁻¹, with the largest move of an atom taken as 0.1 Å, the first-order changes of length include −0.04 to +0.13 Å for P–O (1.49 to 1.61 Å long, and changing most at 1.49), −0.07 Å for Zn–O (2.08 Å long) and −0.04 Å for Rb–O (2.98 Å long).", "For the three strongest lines above 50 cm⁻¹ by the unsettled areas, the sites with at least 15% of the kinetic energy are: O2 (72%) and P (27%) in the A1 line at 1174 cm⁻¹; P (43%), O1 (29%) and O2 (28%) in the A1 line at 674 cm⁻¹; O2 (45%), O1 (34%) and P (22%) in the A1 line at 189 cm⁻¹. An element's sites are numbered in the structure's order.", "An imaginary frequency means that in r²SCAN the crystal would distort along that vibration. Moving the atoms along the vibration at 81i cm⁻¹ would lower the space group to R3.", "Polar modes are given at their transverse frequencies, with only the Raman area that is scattered within about 15 cm⁻¹ of those. Their longitudinal and oblique waves scatter at other frequencies, up to 1324 cm⁻¹, and are left out of the lines, the total and the shares.", "An imaginary mode, A2 at 81i cm⁻¹, isn't Raman-active, and so isn't among the lines.", "The remaining notes are on the crystal's structure and ground state.", "The crystal lies 8 meV per atom above another structure of this formula, one from OQMD in space group R3."]}, "run_times": {"this_property": ["r²SCAN DFPT Γ-point phonons, permittivity and Born charges with their ground state (14 atoms, 54 k-points, further k-points of its own for the field's response): 28 s on 16 vCPUs (AMD EPYC).", "r²SCAN DFPT Raman tensors and χ⁽²⁾ with their ground state (14 atoms, 3×3×3 k-mesh, further k-points of its own for the field's response): 28 s on 16 vCPUs (AMD EPYC).", "Together these used 15 vCPU-minutes."]}}